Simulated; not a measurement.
{"formula": "FrRb2At3", "space_group": "P-3m1", "property": "electric field gradients and quadrupole couplings", "method": {"name": "r²SCAN+rVV10", "program": "dft", "known_error": "In our tests on 74 crystals, 83 quadrupole couplings of various elements lay typically 10% from the measured ones, and within 25% four times in five, though small ones can be far off."}, "notes": ["The gradients are for atoms at rest. Vzz is the tensor's principal value of largest size. A coupling is the size of eQVzz/h, for the isotope's tabulated quadrupole moment Q (Stone, IAEA, INDC(NDS)-0833, 2021). A site's number counts its element's sites in the structure's order.", "Spin–orbit coupling is left out, which can move the gradients at and beside At. In our tests it moved some heavy elements' by next to nothing, and Bi's in Bi₂Se₃ by over half.", "We haven't compared a gradient at Fr, At1 and At2 with measurement, so the known error doesn't cover it.", "The remaining notes are on the crystal's structure and ground state.", "Nearly all the compounds of At and Fr from which the hull is built are copies of like elements' compounds, so a missing competing phase is likelier than usual.", "Spin–orbit coupling, left out unless a result names it, is strong in At. In our r²SCAN tests it raised four astatides' formation energies by 0.2 eV per At atom, lowered KAtF₄'s by as much, and narrowed the astatides' gaps by up to 0.9 eV.", "The gap in r²SCAN+rVV10 is typically 20 to 30% too narrow, by our tests.", "With spin–orbit coupling a gap in r²SCAN+rVV10 is usually too narrow, so it needn't be nearer the real one than the gap without."], "structure": {"cell": {"a": 5.381, "c": 13.306}, "sites": [["Fr", "1a", 0, 0, 0], ["Rb", "2d", "1/3", "2/3", 0.3422], ["At", "1b", 0, 0, 0.5], ["At", "2d", "1/3", "2/3", 0.8152]], "relaxed_in": "r²SCAN+rVV10", "starting_structure": "a guess, made by putting other elements into another crystal's structure, with its cell estimated from like compounds, by learned potentials and a fit to DFT's volumes"}, "values": {"sites": {"Fr": {"Vzz_1e21_V_per_m2": -6.15, "asymmetry": 0.0}, "Rb": {"Vzz_1e21_V_per_m2": 0.46, "asymmetry": 0.0, "Vzz_axis": "along c", "isotope": "87Rb", "quadrupole_coupling_size_MHz": 1.47, "highest_NQR_line_MHz": 0.737}, "At1": {"Vzz_1e21_V_per_m2": -2.98, "asymmetry": 0.0}, "At2": {"Vzz_1e21_V_per_m2": 1.45, "asymmetry": 0.0}}}, "ground_state": {"method": "r²SCAN+rVV10", "program": "dft", "energy_above_hull_meV_per_atom": 23, "magnetic_order": "none"}, "run_times": {"this_property": ["r²SCAN+rVV10 single point with electric field gradients (6 atoms, 144 k-points): 36 s on 4 vCPUs (Intel Xeon)."]}}